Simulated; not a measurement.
{"formula": "La3Rh9P2", "space_group": "P-3m1", "property": "magnetic ground state among collinear orders", "method": {"name": "r²SCAN", "program": "dft", "known_error": "On metals with no moment on V to Ni or in an f shell in our tests, it told rightly whether a magnet has a net moment or is an antiferromagnet in 4 of 7, gave moments to 7 of 18 that have no magnetic order, and made weak magnets' moments several times too large. Its competing phases and elements may have used any of our builds. Put on one zero, their energies agreed within 0.13 meV per atom in nine of ten, but about one magnetic run in fifty ended in another state."}, "notes": ["The moments are spins alone, and a site's is that within a sphere whose radius is about 0.4 of its atom's shortest bond.", "A label such as Rh1 counts that element's sites, in the structure's order."], "caution": "Some of these results are doubtful; see the notes after them.", "values": {"magnetic_order": "ferromagnetic", "kind_of_order_is_decided_in_this_method": false, "net_moment_μB_per_formula_unit": 1.05, "magnetisation_T": 0.05, "site_moments_μB": {"Rh1": 0.06, "Rh2": 0.16}, "spin_polarisation_at_fermi_level_percent": -33, "list_of_orders": [{"order": "parallel spins", "energy_meV_per_magnetic_atom": 0}, {"order": "no moments", "energy_meV_per_magnetic_atom": 0.7}]}, "structure": {"cell": {"a": 6.157, "c": 7.406}, "sites": [["La", "1a", 0, 0, 0], ["La", "2d", "1/3", "2/3", 0.337], ["Rh", "3e", 0.5, 0, 0], ["Rh", "6i", 0.1504, 0.8496, 0.655], ["P", "2d", "1/3", "2/3", 0.7972]], "relaxed_in": "r²SCAN", "starting_structure": "a calculated one from the Alexandria database"}, "ground_state": {"method": "r²SCAN", "program": "dft", "energy_above_hull_meV_per_atom": 12}, "notes_on_the_results": {"notes": ["By their coarse meshes of k-points, the list's energies can be several meV off.", "The polarisation is averaged over about 0.1 eV, and is negative since it favours the minority spin.", "The magnetic order is undecided, since the lowest states are too close to rank with confidence. One of them has no moments, and the values are for another. DFT often gives a metal weak moments that the real one lacks, so this one's may not be real.", "This is the lowest state found from 13 collinear starts. The list's distances and energies, per magnetic atom, are from rougher runs with fewer k-points, on the structure relaxed from parallel spins. With the full k-points, and relaxed only where that promised a gain, the best other state lies 2.3 meV per magnetic atom higher. The atoms that count as magnetic here are 2/3 of the Rh."]}}